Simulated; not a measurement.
{"film": "Ru", "face": "Ru(0001)", "precursor": "Ru(Me-amd)2(CO)2", "co_reactants": ["H2O"], "abbreviations": {"HMe-amd": "N,N'-dimethylacetamidine, C4H10N2", "Me-amd": "N,N'-dimethylacetamidinate, C4H9N2"}, "about": "A calculated cycle of thermal atomic layer deposition (ALD), in growth on one face of the film itself, so it says nothing of nucleation on another material. Its values are calculated, and use a measurement only where they say so. The precursor and the process may never have been tried, and volatility wasn't calculated. * marks an adsorbed species, (g) a gas and (s) a solid. Formulas show which atoms are joined, and no multiple bonds.", "caveat": "In rev-vdW-DF2's tests of this slab with Cl, CO and an adatom, a finer k-mesh than the energies' moved an energy of adsorption by up to 0.01 eV (0.5%), a wider cell (where the site was the same) by 0.01 eV (0.6%), and more held layers by 0.07 eV (3.3%), where the percentages are of those energies' mean size.", "series": ["Thermal ALD on Ru(0001) with H2O, in which the metal's precursor changes", "Thermal ALD on Ru(0001) from Ru(Me-amd)2(CO)2, in which the co-reactant changes", "Thermal ALD from Ru(Me-amd)2(CO)2 and H2O, in which the film or its face changes"], "conditions": "Ru(Me-amd)2(CO)2 at 10 Pa for 2 s, then H2O at 100 Pa for 10 s, each followed by 5 s in vacuum.", "method": {"slab": "The slab was cut from the crystal at rev-vdW-DF2's lattice (a = 2.711, c = 4.276 Å), and is 6.4 Å thick, with its lowest 50% of atoms held.", "dft": "Plane-wave PAW DFT in our DFT code. Each adsorbed fragment and each step was calculated alone on a slab about 11 to 14 Å wide. Learned potentials proposed poses and paths, and rev-vdW-DF2 gave the structures and the adsorbates' harmonic vibrations. r²SCAN+rVV10, optB88-vdW and RPBE are single points on those. optB88-vdW is close kin to rev-vdW-DF2, so their agreement shows little. RPBE has no dispersion, and can leave a molecule unbound on those structures, which acts as a false barrier to its landing, so its kinetics means little for bulky precursors.", "network": "The steps were listed by rule: the loss of each ligand, the scissions of small fragments, chosen transfers of H and of ligands, and the ways to volatile products. A step outside that list may be faster. A metal complex or silane that any of our cycles doses is taken only in the pose in which it lands, even where a step makes it on the face. Some have a form that is lower by 0.2 to about 2 eV, so such a step can be far too slow. A larger ligand breaks down only by the one or two routes that a rough search with the learned potential PET-MAD found easiest, and takes H in one order. That choice matters: for one Ru precursor, adding other cycles' carbon fragments cut the growth 7 to 600 times, and the precursor's own deposition thousands of times.", "rates": "Harmonic transition-state theory, on the adsorbates' own modes less a saddle's lowest, with those under 50 cm⁻¹ raised to that, and ideal gases with their full entropy. There's no tunnelling, and equivalent paths count once. Diffusion and a molecule's landing in its adsorbed state are assumed to have no barrier. An atom joins or leaves a solid, with no barrier, as a bare adatom. On a flat face a lone one usually lies well above the solid, so the last ligand may leave more easily at a real step or island. A metal atom can also do so with one of the face's O, as at a kink, and in a further run with one halogen. Either can give etching, which may or may not be real. Where DFT's layers of a compound film's own elements, or of Al or Zn, gather into islands, atoms also pass straight between those and the solids, which can speed etching as well as growth, though a step's values are a lone adatom's. Other atoms first have to leave theirs.", "simulation": "Our own mean-field rate equations, with 15 sites a nm² and nothing fitted to measurements, ran from the clean face for up to 100 cycles. Residues can go on building up for thousands, so even a growth that isn't marked as still changing may later fall, or stop. By-products never return, one with a metal, Si or B but no C or H leaves no faster than its vapour pressure in that functional allows (where it isn't also a reactant, and the calculated solids and 100 Pa of O2 can make it up; RPBE's is often many powers of ten above the others', and can give false etching), and the face keeps its structure. In a cycle, residues stay on top and block the face, and a solid that their chemical potentials favour is only noted. The precursor was also run by itself, on the steps that all its cycles on this face share, and once more with its metal's carbides, nitrides, oxides and phosphides free to grow and one atomic layer of the film within reach. Any carbon of its own can also become graphite, with no barrier, in a third such run, and in no other. In those three its own O, and its N except on a nitride, are crowded as its other fragments are. No other solid has a surface of its own, so the model can miss the growth of an oxide that ends a real window. The cycles ended sooner only where they repeated exactly, or were very slow to integrate. Any others are marked as still changing if their deposit varied by over 5% plus 0.005 atoms a nm² in the last 30, unless they swing. A swing's mean can depend on the time steps. Bare foreign adatoms that are under 1e-20 a site name no solid, unless the face also holds islands of them, or bare carbon chains.", "crowding": "A fragment's binding weakens as in DFT's layers of it, or of one with the same two or more atoms other than H, and steeply beyond the densest, which a small cell can make too sharp for a large ligand. Any other, and NH3, is raised by the layer's spreading pressure times its van der Waals footprint, and if it's volatile by at most its binding. Any attraction in DFT's layers is left out, unless single atoms gather into islands. A gas with a calculated vapour pressure counts as volatile above 1e-4 Pa, a sharp switch that can itself start or stop the growth. Only this cycle's own layers lend their curves, so another cycle on this face may crowd the same fragment differently. A molecule that may lie on top of the layer takes almost no room, so one that evaporates slowly can pile up past a layer. A metal complex's saddle is raised as its reactants are, and any other by the mean of its two sides. There are no hydrogen bonds between unlike species, so NH3 and H2O are hindered too much. In 5678 of our rev-vdW-DF2 calculations of a fragment or a saddle in a layer of another, made after this rule was chosen, the mean rise was 0.52 eV, and 0.80 eV by this rule, whose mean error was 0.50 eV (77% of the rises' mean size). 40% of those layers were of O, CO, Cl or F, and 75% on pure metals. A full layer can jam, since a step's products need their whole size in it, which can give a false lack of growth. Growth can be very sensitive to those sizes: making one residue 7% smaller cut one cycle's a hundredfold, and giving fragments that differ only in H their own sizes, in place of one, moved some onsets by over 200 K, in several functionals alike. The model also assumes that H crowds only H, that bare metal atoms crowd only each other, that a co-reactant's own O, N, halogen, Si, B, Al or Zn species crowd only each other (but for O beside a halide or oxide precursor), and that all the rest crowd each other. In DFT's layers those groups do crowd each other. The assumption stands in for a real layer's defects and for reactions on top of it, so the groups' amounts can add up to more than a real face holds. One further run has a single group. Where a layer was calculated in two cells, and its lone fragment binds more strongly in the wider one than in the narrower, that gain counts as part of the crowding here, also for the fragments that take its curve, and so isn't in the printed steps."}, "checks_against_measurements": ["This model missed our pass mark against published processes (70% of each outcome right, and temperatures within 50 K, better than guessing their median and 75% in order). So did an earlier version, whose cases guided its changes. It ran at its own doses, on flat faces, and is fitted to no case, but wasn't built blind to any. Growth counted, self-limited or not, at any temperature that the paper tried, unless one foreign solid stayed favoured. The figures are rev-vdW-DF2's. Its new cases are too few for a pass. Of 6 processes that grew the metal, it grew it in 3, but all of those are just old cases with one more dose. In 6 that grew an oxide or a nitride, it grew no metal, but nothing else either. For 7 precursors, its temperatures of decomposition were a mean 219 K from the published ones (42% of the absolute temperature; +162 K with its sign), or 120 K (23%; +40 K) if their carbon can become graphite, against 85 K for guessing their median. Many of the published ones are only upper bounds, and one is disputed. On the old cases, which are no test of the changes, it grew the metal in 19 of the 24 that did (RPBE in 4, and rev-vdW-DF2 in 2 if every adsorbate crowds every other), and wrongly in 3 of the 11 that didn't. It was off by 78 K (16%; +58 K) in 18 lowest reported temperatures of growth, against 47 K for guessing, and by 267 K (50%; +255 K) in 8 of decomposition, or 126 K (24%; +37 K) with graphite, against 86 K. Temperatures outside 50 to 650 °C count as those ends, and without graphite 9 of the 15 precursors didn't decompose below 650 °C. Most of the processes that grew the metal burn the ligands of Ru, Rh or Ir, and none confirms the model's growth from a chloride, or of a silicide or an aluminide.", "Against the tabulated enthalpies of 26 whole reactions of 12 precursors (halides, carbonyls and RuO₄), for each molecule of precursor, the mean absolute error was 1.57 eV (47% of the mean size) in rev-vdW-DF2, 1.59 (47%) in r²SCAN+rVV10, 1.94 (57%) in optB88-vdW and 1.76 (52%) in RPBE. Every one was too far uphill in every method, so the methods' spread doesn't show this error. VASP repeated three of them in all but RPBE, and was a further 0.05 to 0.36 eV uphill (2% to 13% of the error). In rev-vdW-DF2, 93 differences between them of over 0.3 eV (5.1 on average) were 15% off, and 95% had the right sign. So rev-vdW-DF2 missed our pass mark (0.5 eV and 15%). For 3 that burn two precursors' ligands, the mean absolute error was 5.53 eV (8.9% of the mean size) in rev-vdW-DF2, 4.46 (7.1%) in r²SCAN+rVV10, 5.67 (9.1%) in optB88-vdW and 4.88 (7.8%) in RPBE. So rev-vdW-DF2 missed our pass mark (the same).", "Against 15 barriers of small molecules on Ru, Rh, Ir and NiAl, derived from measurements (three are those of functionals that match molecular beams, one of them RPBE), the mean absolute error was 0.41 eV (46% of the mean size) in rev-vdW-DF2, 0.50 (55%) in r²SCAN+rVV10, 0.35 (39%) in optB88-vdW and 0.16 (18%) in RPBE. On average rev-vdW-DF2 put the 7 from the gas 0.56 eV (77%) too low, the 5 splittings on the surface 0.29 eV (31%) too low and the 3 recombinations 0.28 eV (22%) too high. In rev-vdW-DF2, 29 differences between them of over 0.2 eV (0.87 on average) were 58% off, and 86% had the right sign. So rev-vdW-DF2 missed our pass mark (0.2 eV and 25%, with differences under 50% off and 85% right in sign). RPBE met it. Trends between faces are barely tested. No measured case had a halogen, a precursor or a large ligand, or was on Mo or a silicide.", "Against 9 binding energies of H, O and small molecules on Ru, Rh and Ir, derived from measurements, the mean absolute error was 0.33 eV (29% of the mean size) in rev-vdW-DF2, 0.49 (43%) in r²SCAN+rVV10, 0.33 (29%) in optB88-vdW and 0.29 (25%) in RPBE. In rev-vdW-DF2, all of them were too strong. RPBE's error is mostly that of NH₃ and two alkanes, which it binds too weakly or not at all. In rev-vdW-DF2, 7 differences between them of over 0.2 eV (0.61 on average) were 25% off, and 100% had the right sign. So rev-vdW-DF2 missed our pass mark (0.2 eV and 25%, with differences under 50% off and 85% right in sign). Trends between faces are barely tested. No measured case had a halogen, a precursor or a large ligand, or was on Mo or a compound."], "this_network": {"fragments": 84, "steps": {"with a saddle": 132, "with no saddle on their lowest proposed path": 3, "with an estimated top": 1}, "layers": 17}, "how_steps_are_given": "Each functional's list is the reaction energy and the barrier (electronic, in eV), and log10 of the rate constant per second at 200, 300 and 400 °C. All are for the bare face, and count from reactants that lie apart, so crowding changes them. A rate is the constant times each reactant's coverage, and a landing's is for one site at its dose's pressure. The bonds and the prefactor are rev-vdW-DF2's, and the prefactor goes with the electronic barrier at 300 °C. The lists of fastest steps rank only scissions, chosen transfers and desorption, and not additions or most other reverse steps, which may be faster.", "cycle": {"simulation": "rev-vdW-DF2's at 350 °C", "outcome": "self-limited growth", "its last cycle's balance for each Ru atom, to two figures, without traces but with side reactions, which an endless supply of gas can make huge": "Ru(Me-amd)2(CO)2(g) + 6.6 H2O(g) → Ru(s) + 2.6 CO2(g) + 4 HCN(g) + 3.4 CO(g) + 14 H2(g)", "route": "One closed route along that cycle's net flows, for one unit of Ru. Others run beside it, so its net reaction needn't be the balance.", "net": {"reaction": "Ru(Me-amd)2(CO)2(g) + 4 H2O(g) → Ru(s) + 4 HCN(g) + 6 CO(g) + 11 H2(g)", "electronic energy, and free energy at 200, 300 and 400 °C with each gas at 1 bar, in eV": {"rev-vdW-DF2": [16.21, 3.06, 0.91, -1.27], "r²SCAN+rVV10": [17.84, 4.7, 2.55, 0.37], "optB88-vdW": [15.5, 2.36, 0.2, -1.97], "RPBE": [13.87, 0.72, -1.43, -3.6]}, "agreement": "The functionals disagree on the sign at 300 °C, where they differ by up to 3.98 eV, or 313% of its mean size.", "by_other_methods": {"about": "Enthalpy at 298 K, partly from measurement. The gases and the solid's free atoms are in each method, in Gaussians, with rev-vdW-DF2's vibrations. The atoms condense by their elements' measured enthalpies of sublimation (CRC Handbook, 2000), and a compound forms from its elements in rev-vdW-DF2. It has no spin–orbit coupling, whose lowering of a heavy atom would put deposition further downhill. No rate or simulation uses it. Against the tabulated enthalpies of 12 reductions of gaseous halides and oxides by H₂, the mean absolute error was 0.46 eV (20% of the mean size) in ωB97M-V, 0.55 (23%) in ωB97M(2) and 0.35 (15%) in CCSD(T). So ωB97M-V missed our pass mark (0.5 eV and 15%). On the 26 reactions by which the slabs' methods were checked, the mean absolute error was 0.72 eV (21% of the mean size) in ωB97M-V, 0.85 (25%) in ωB97M(2) and 0.32 (9.4%) in CCSD(T). On the 3 that burn ligands, the mean absolute error was 1.68 eV (2.7% of the mean size) in ωB97M-V, 1.68 (2.7%) in ωB97M(2) and 0.32 (2.1%) in CCSD(T) (on the 1 that gave a value). No scored case had Rh or Ir.", "enthalpy_at_25_°C_eV": {"CCSD(T)": 11.28, "ωB97M-V": 11.6, "ωB97M(2)": 11.9}}}, "doses": [{"dose": "Ru(Me-amd)2(CO)2", "sum": "Ru(Me-amd)2(CO)2(g) → Ru(s) + 4 HCN(g) + 2 CO(g) + 7 H2(g) + 2 C2*", "steps": [{"step": "Ru(Me-amd)2(CO)2(g) → Ru(Me-amd)2(CO)2*", "rev-vdW-DF2": [-4.72, 0.0, 3.6, 3.6, 3.6], "r²SCAN+rVV10": [-5.53, 0.0, 3.6, 3.6, 3.6], "optB88-vdW": [-4.61, 0.0, 3.6, 3.6, 3.6], "RPBE": [-0.78, 0.0, 0.0, -1.4, -2.3]}, {"step": "Ru(Me-amd)2(CO)2* → Ru(Me-amd)(CO)2* + Me-amd*", "note": "Its top is the highest of several saddles.", "rev-vdW-DF2": [-0.67, 0.33, 10.3, 10.9, 11.4], "r²SCAN+rVV10": [-0.61, 0.4, 9.6, 10.3, 10.9], "optB88-vdW": [-0.58, 0.22, 11.4, 11.9, 12.2], "RPBE": [-0.78, 0.0, 13.0, 13.1, 13.1], "bonds_at_the_saddle": "Ru–N 2.71 Å", "log10_prefactor": 13.8}, {"step": "Ru(Me-amd)(CO)2* → Ru(Me-amd)(CO)* + CO*", "rev-vdW-DF2": [0.04, 0.51, 7.8, 8.8, 9.5], "r²SCAN+rVV10": [0.01, 0.49, 8.0, 9.0, 9.6], "optB88-vdW": [-0.08, 0.45, 8.4, 9.3, 9.9], "RPBE": [-0.53, 0.31, 9.9, 10.5, 10.9], "bonds_at_the_saddle": "Ru–O 2.88 Å", "log10_prefactor": 13.2}, {"step": "Ru(Me-amd)(CO)* → Ru(CO)* + Me-amd*", "rev-vdW-DF2": [0.25, 0.49, 8.0, 8.9, 9.6], "r²SCAN+rVV10": [0.22, 0.5, 7.9, 8.8, 9.4], "optB88-vdW": [0.31, 0.5, 8.0, 8.9, 9.5], "RPBE": [0.23, 0.44, 8.6, 9.4, 9.9], "bonds_at_the_saddle": "Ru–N 3.60 Å", "log10_prefactor": 13.2}, {"step": "Me-amd* → CH3NC(CH3)NCH2* + H*", "times": "2", "rev-vdW-DF2": [-0.42, 0.44, 10.0, 10.6, 11.1], "r²SCAN+rVV10": [-0.42, 0.48, 9.7, 10.3, 10.8], "optB88-vdW": [-0.33, 0.54, 9.0, 9.8, 10.4], "RPBE": [-0.32, 0.51, 9.3, 10.0, 10.5], "bonds_at_the_saddle": "C–H 1.50 Å", "log10_prefactor": 14.5}, {"step": "CH3NC(CH3)NCH2* → CH3NC(CH3)NCH* + H*", "times": "2", "rev-vdW-DF2": [-0.17, 0.47, 9.4, 10.0, 10.5], "r²SCAN+rVV10": [-0.23, 0.43, 9.7, 10.3, 10.8], "optB88-vdW": [-0.07, 0.56, 8.4, 9.2, 9.8], "RPBE": [-0.11, 0.51, 8.9, 9.7, 10.2], "bonds_at_the_saddle": "C–H 1.53 Å", "log10_prefactor": 14.1}, {"step": "CH3NC(CH3)NCH* → CH3NC(CH3)NC* + H*", "times": "2", "rev-vdW-DF2": [-0.12, 0.59, 8.0, 8.8, 9.5], "r²SCAN+rVV10": [-0.23, 0.51, 8.7, 9.5, 10.0], "optB88-vdW": [-0.08, 0.63, 7.4, 8.4, 9.1], "RPBE": [-0.24, 0.55, 8.4, 9.2, 9.7], "bonds_at_the_saddle": "C–H 1.45 Å", "log10_prefactor": 14.0}, {"step": "CH3NC(CH3)NC* → CH2NC(CH3)NC* + H*", "times": "2", "rev-vdW-DF2": [-0.36, 0.4, 10.1, 10.6, 10.9], "r²SCAN+rVV10": [-0.37, 0.43, 9.8, 10.3, 10.7], "optB88-vdW": [-0.26, 0.5, 9.0, 9.7, 10.2], "RPBE": [-0.19, 0.55, 8.5, 9.3, 9.8], "bonds_at_the_saddle": "C–H 1.55 Å", "log10_prefactor": 14.1}, {"step": "CH2NC(CH3)NC* → CHNC(CH3)NC* + H*", "times": "2", "rev-vdW-DF2": [-0.36, 0.27, 11.5, 11.8, 12.0], "r²SCAN+rVV10": [-0.37, 0.27, 11.5, 11.8, 12.0], "optB88-vdW": [-0.26, 0.36, 10.5, 10.9, 11.3], "RPBE": [-0.25, 0.36, 10.5, 11.0, 11.3], "bonds_at_the_saddle": "C–H 1.59 Å", "log10_prefactor": 14.1}, {"step": "CHNC(CH3)NC* → CNC(CH3)NC* + H*", "times": "2", "rev-vdW-DF2": [-0.25, 0.38, 10.2, 10.7, 11.0], "r²SCAN+rVV10": [-0.33, 0.17, 12.4, 12.5, 12.6], "optB88-vdW": [-0.22, 0.47, 9.2, 9.8, 10.3], "RPBE": [-0.37, 0.57, 8.1, 8.9, 9.6], "bonds_at_the_saddle": "C–H 1.50 Å", "log10_prefactor": 14.0}, {"step": "CNC(CH3)NC* → CNC(CH2)NC* + H*", "times": "2", "rev-vdW-DF2": [0.04, 0.83, 4.1, 5.4, 6.3], "r²SCAN+rVV10": [-0.16, 0.68, 5.8, 6.7, 7.5], "optB88-vdW": [0.24, 1.04, 2.0, 3.6, 4.8], "RPBE": [0.69, 1.44, -2.3, 0.1, 1.8], "bonds_at_the_saddle": "C–H 1.53 Å", "log10_prefactor": 12.7}, {"step": "CNC(CH2)NC* → CH2CNC* + CN*", "times": "2", "rev-vdW-DF2": [0.17, 1.08, 2.7, 4.6, 6.0], "r²SCAN+rVV10": [0.11, 1.14, 2.1, 4.1, 5.6], "optB88-vdW": [0.14, 1.07, 2.8, 4.7, 6.1], "RPBE": [0.07, 1.06, 2.9, 4.8, 6.2], "bonds_at_the_saddle": "N–C 2.01 Å", "log10_prefactor": 14.1}, {"step": "CH2CNC* → CH2C* + CN*", "times": "2", "rev-vdW-DF2": [-0.73, 0.45, 9.0, 9.8, 10.4], "r²SCAN+rVV10": [-0.88, 0.46, 8.9, 9.7, 10.3], "optB88-vdW": [-0.78, 0.44, 9.1, 9.9, 10.4], "RPBE": [-0.82, 0.43, 9.2, 10.0, 10.5], "bonds_at_the_saddle": "N–C 1.83 Å", "log10_prefactor": 13.8}, {"step": "Ru(CO)* → Ru* + CO*", "rev-vdW-DF2": [-0.19, 0.27, 10.0, 10.5, 10.9], "r²SCAN+rVV10": [-0.21, 0.27, 9.9, 10.5, 10.8], "optB88-vdW": [-0.22, 0.26, 10.1, 10.5, 10.9], "RPBE": [-0.22, 0.31, 9.6, 10.2, 10.6], "bonds_at_the_saddle": "Ru–C 2.84 Å", "log10_prefactor": 12.9}, {"step": "CH2C* → CHC* + H*", "times": "2", "rev-vdW-DF2": [-0.1, 0.81, 6.2, 7.5, 8.4], "r²SCAN+rVV10": [-0.18, 0.77, 6.6, 7.8, 8.7], "optB88-vdW": [0.03, 0.94, 4.8, 6.3, 7.4], "RPBE": [0.05, 0.93, 4.9, 6.4, 7.4], "bonds_at_the_saddle": "C–H 1.48 Å", "log10_prefactor": 14.6}, {"step": "CHC* → C2* + H*", "times": "2", "rev-vdW-DF2": [0.48, 1.31, 0.7, 2.9, 4.5], "r²SCAN+rVV10": [0.42, 1.31, 0.7, 2.9, 4.5], "optB88-vdW": [0.52, 1.35, 0.3, 2.6, 4.2], "RPBE": [0.55, 1.37, 0.0, 2.4, 4.0], "bonds_at_the_saddle": "C–H 1.60 Å", "log10_prefactor": 14.4}, {"step": "CN* + H* → HCN*", "times": "4", "rev-vdW-DF2": [0.1, 0.85, 4.3, 5.9, 7.0], "r²SCAN+rVV10": [0.2, 0.9, 3.7, 5.4, 6.6], "optB88-vdW": [0.11, 0.86, 4.2, 5.8, 6.9], "RPBE": [0.16, 0.84, 4.4, 6.0, 7.1], "bonds_at_the_saddle": "C–H 1.47 Å", "log10_prefactor": 13.4}, {"step": "HCN* → HCN(g)", "times": "4", "rev-vdW-DF2": [2.05, 2.05, -4.6, -0.9, 1.7], "r²SCAN+rVV10": [2.3, 2.3, -7.3, -3.1, -0.2], "optB88-vdW": [1.86, 1.86, -2.7, 0.7, 3.1], "RPBE": [1.21, 1.21, 4.3, 6.4, 8.0], "log10_prefactor": 17.1}, {"step": "CO* → CO(g)", "times": "2", "rev-vdW-DF2": [2.03, 2.03, -5.3, -1.7, 0.8], "r²SCAN+rVV10": [2.22, 2.22, -7.3, -3.4, -0.6], "optB88-vdW": [1.99, 1.99, -4.8, -1.3, 1.1], "RPBE": [1.65, 1.65, -1.2, 1.7, 3.7], "log10_prefactor": 16.2}, {"step": "2 H* → H2*, with no saddle by assumption", "times": "7", "note": "Many starts of H2* fell apart as they relaxed on the learned potential PET-MAD, so the simulation lets it split and rejoin with no saddle, beside any path that has one. DFT didn't test that.", "reaction_energy_eV": {"rev-vdW-DF2": 0.71, "r²SCAN+rVV10": 0.77, "optB88-vdW": 0.67, "RPBE": 0.66}}, {"step": "H2* → H2(g)", "times": "7", "rev-vdW-DF2": [0.52, 0.52, 9.1, 9.9, 10.5], "r²SCAN+rVV10": [0.69, 0.69, 7.3, 8.5, 9.3], "optB88-vdW": [0.44, 0.44, 9.9, 10.6, 11.1], "RPBE": [0.28, 0.28, 11.6, 12.0, 12.3], "log10_prefactor": 14.5}, {"step": "Ru* → Ru(s)", "reaction_energy_eV": {"rev-vdW-DF2": -1.34, "r²SCAN+rVV10": -1.37, "optB88-vdW": -1.26, "RPBE": -1.24}}]}, {"dose": "H2O", "sum": "4 H2O(g) + 2 C2* → 4 CO(g) + 4 H2(g)", "steps": [{"step": "H2O(g) → H2O*", "times": "4", "rev-vdW-DF2": [-0.61, 0.0, 5.3, 5.2, 5.2], "r²SCAN+rVV10": [-0.74, 0.0, 5.3, 5.2, 5.2], "optB88-vdW": [-0.61, 0.0, 5.3, 5.2, 5.2], "RPBE": [-0.17, 0.0, 4.6, 4.5, 4.5]}, {"step": "CCO* → CO* + C*", "times": "2", "rev-vdW-DF2": [-0.63, 0.38, 9.0, 9.6, 10.0], "r²SCAN+rVV10": [-0.81, 0.31, 9.7, 10.2, 10.6], "optB88-vdW": [-0.62, 0.43, 8.4, 9.2, 9.7], "RPBE": [-0.59, 0.44, 8.4, 9.1, 9.6], "bonds_at_the_saddle": "C–C 1.76 Å", "log10_prefactor": 13.0}, {"step": "CO* → CO(g)", "times": "4", "values": "as above"}, {"step": "C2* + O* → CCO*", "times": "2", "rev-vdW-DF2": [0.15, 2.1, -9.1, -5.2, -2.5], "r²SCAN+rVV10": [0.38, 2.34, -11.6, -7.3, -4.2], "optB88-vdW": [0.06, 2.11, -9.2, -5.3, -2.5], "RPBE": [-0.3, 2.02, -8.3, -4.5, -1.9], "bonds_at_the_saddle": "C–O 1.78 Å", "log10_prefactor": 13.3}, {"step": "H2* → H2(g)", "times": "4", "values": "as above"}, {"step": "H2O* + O* → 2 OH*", "times": "4", "rev-vdW-DF2": [0.2, 0.53, 7.3, 8.0, 8.6], "r²SCAN+rVV10": [0.18, 0.61, 6.5, 7.4, 8.0], "optB88-vdW": [0.21, 0.54, 7.2, 8.0, 8.6], "RPBE": [0.39, 0.57, 6.9, 7.7, 8.3], "bonds_at_the_saddle": "O–H 1.30 Å, H–O 1.16 Å", "log10_prefactor": 12.7}, {"step": "OH* → H* + O*", "times": "8", "rev-vdW-DF2": [-0.73, 0.91, 4.6, 6.1, 7.1], "r²SCAN+rVV10": [-0.81, 0.96, 4.0, 5.6, 6.7], "optB88-vdW": [-0.7, 0.94, 4.3, 5.8, 6.8], "RPBE": [-0.67, 0.95, 4.2, 5.7, 6.8], "bonds_at_the_saddle": "O–H 1.33 Å", "log10_prefactor": 14.1}, {"step": "C* + O* → CO*", "times": "2", "rev-vdW-DF2": [0.25, 2.28, -10.4, -6.1, -3.2], "r²SCAN+rVV10": [0.44, 2.51, -12.7, -8.1, -4.8], "optB88-vdW": [0.18, 2.3, -10.6, -6.3, -3.3], "RPBE": [-0.21, 2.21, -9.6, -5.5, -2.6], "bonds_at_the_saddle": "C–O 1.77 Å", "log10_prefactor": 13.9}, {"step": "2 H* → H2*, with no saddle by assumption", "times": "4", "values": "as above"}]}]}, "competing_reactions": {"fastest_steps_of_each_reactant_and_ligand": {"Ru(Me-amd)2(CO)2*": [{"step": "Ru(Me-amd)2(CO)2* → Ru(Me-amd)(CO)2* + Me-amd*", "values": "as above"}, {"step": "Ru(Me-amd)2(CO)2* → Ru(Me-amd)2(CO)* + CO*", "rev-vdW-DF2": [-0.34, 0.25, 10.2, 10.6, 10.9], "r²SCAN+rVV10": [-0.25, 0.33, 9.3, 9.9, 10.3], "optB88-vdW": [-0.28, 0.25, 10.2, 10.6, 10.9], "RPBE": [-0.29, 0.36, 9.1, 9.7, 10.1], "bonds_at_the_saddle": "Ru–C 2.19 Å", "log10_prefactor": 12.8}, {"step": "Ru(Me-amd)2(CO)2* → Ru(CH3NC(CH3)NCH2)(Me-amd)(CO)2* + H*", "rev-vdW-DF2": [-0.48, 0.41, 9.9, 10.5, 10.9], "r²SCAN+rVV10": [-0.49, 0.45, 9.4, 10.1, 10.6], "optB88-vdW": [-0.4, 0.49, 9.0, 9.7, 10.3], "RPBE": [-0.42, 0.46, 9.3, 10.0, 10.5], "bonds_at_the_saddle": "C–H 1.45 Å", "log10_prefactor": 14.1}, {"step": "Ru(Me-amd)2(CO)2* → Ru(Me-amd)2(CO)2(g)", "rev-vdW-DF2": [4.72, 4.72, -25.3, -16.6, -10.4], "r²SCAN+rVV10": [5.53, 5.53, -33.9, -23.7, -16.5], "optB88-vdW": [4.61, 4.61, -24.2, -15.6, -9.6], "RPBE": [0.78, 0.78, 13.0, 13.1, 13.1], "log10_prefactor": 24.9}], "H2O*": [{"step": "H2O* → H2O(g)", "rev-vdW-DF2": [0.61, 0.61, 9.0, 9.9, 10.6], "r²SCAN+rVV10": [0.74, 0.74, 7.6, 8.8, 9.6], "optB88-vdW": [0.61, 0.61, 9.0, 10.0, 10.6], "RPBE": [0.17, 0.17, 13.0, 13.1, 13.1], "log10_prefactor": 15.3}, {"step": "Me-amd* + H2O* → HMe-amd* + OH*", "rev-vdW-DF2": [-0.18, 0.18, 9.7, 9.8, 9.8], "r²SCAN+rVV10": [-0.22, 0.19, 9.6, 9.7, 9.8], "optB88-vdW": [-0.14, 0.22, 9.2, 9.4, 9.5], "RPBE": [0.14, 0.47, 6.6, 7.2, 7.7], "bonds_at_the_saddle": "O–H 1.22 Å, N–H 1.29 Å", "log10_prefactor": 11.4}, {"step": "H2O* + O* → 2 OH*", "values": "as above"}], "Me-amd*": [{"step": "Me-amd* → CH3NC(CH3)NCH2* + H*", "values": "as above"}, {"step": "Me-amd* + H2O* → HMe-amd* + OH*", "values": "as above"}], "CO*": [{"step": "CO* → CO(g)", "values": "as above"}, {"step": "CO* → C* + O*", "rev-vdW-DF2": [-0.25, 2.03, -8.7, -5.1, -2.5], "r²SCAN+rVV10": [-0.44, 2.07, -9.1, -5.4, -2.8], "optB88-vdW": [-0.18, 2.13, -9.8, -5.9, -3.2], "RPBE": [0.21, 2.42, -12.9, -8.5, -5.4], "bonds_at_the_saddle": "C–O 1.77 Å", "log10_prefactor": 12.8}]}, "the_precursor_alone": {"about": "One dose and purge of the precursor on the clean face at 400 °C, in rev-vdW-DF2's simulation.", "gases_given_off_less_taken_up_per_nm2": {"H2(g)": 21, "HCN(g)": 12, "CO(g)": 6.1, "Ru(Me-amd)2(CO)2(g)": -3.0, "C2H2(g)": 0.016}, "left_on_each_nm2": {"C2*": 5.8, "C*": 0.15, "CHC*": 0.15, "CH*": 0.098}, "one_of_its_routes": "Ru(Me-amd)2(CO)2(g) → Ru(s) + 4 HCN(g) + 2 CO(g) + 7 H2(g) + 2 C2*", "steps": [{"step": "Ru(Me-amd)2(CO)2(g) → Ru(Me-amd)2(CO)2*", "values": "as above"}, {"step": "Ru(Me-amd)2(CO)2* → Ru(Me-amd)(CO)2* + Me-amd*", "values": "as above"}, {"step": "Ru(Me-amd)(CO)2* → Ru(Me-amd)(CO)* + CO*", "values": "as above"}, {"step": "Ru(Me-amd)(CO)* → Ru(CO)* + Me-amd*", "values": "as above"}, {"step": "Me-amd* → CH3NC(CH3)NCH2* + H*", "times": "2", "values": "as above"}, {"step": "CH3NC(CH3)NCH2* → CH3NC(CH3)NCH* + H*", "times": "2", "values": "as above"}, {"step": "CH3NC(CH3)NCH* → CH3NC(CH3)NC* + H*", "times": "2", "values": "as above"}, {"step": "CH3NC(CH3)NC* → CH2NC(CH3)NC* + H*", "times": "2", "values": "as above"}, {"step": "CH2NC(CH3)NC* → CHNC(CH3)NC* + H*", "times": "2", "values": "as above"}, {"step": "CHNC(CH3)NC* → CNC(CH3)NC* + H*", "times": "2", "values": "as above"}, {"step": "CNC(CH3)NC* → CNC(CH2)NC* + H*", "times": "2", "values": "as above"}, {"step": "CNC(CH2)NC* → CH2CNC* + CN*", "times": "2", "values": "as above"}, {"step": "CH2CNC* → CH2C* + CN*", "times": "2", "values": "as above"}, {"step": "Ru(CO)* → Ru* + CO*", "values": "as above"}, {"step": "CH2C* → CHC* + H*", "times": "2", "values": "as above"}, {"step": "CHC* → C2* + H*", "times": "2", "values": "as above"}, {"step": "CN* + H* → HCN*", "times": "4", "values": "as above"}, {"step": "HCN* → HCN(g)", "times": "4", "values": "as above"}, {"step": "CO* → CO(g)", "times": "2", "values": "as above"}, {"step": "2 H* → H2*, with no saddle by assumption", "times": "7", "values": "as above"}, {"step": "H2* → H2(g)", "times": "7", "values": "as above"}, {"step": "Ru* → Ru(s)", "values": "as above"}]}, "by_thermodynamics": {"about": "Each reactant's most favourable overall reaction by itself or with the film, whatever its rate, among the calculated solids and this network's gases, by rev-vdW-DF2's free energy at 300 °C.", "Ru(Me-amd)2(CO)2": {"reaction": "Ru(Me-amd)2(CO)2(g) → Ru(s) + 9/2 C(s) + CO2(g) + 2 N2(g) + 9/2 CH4(g)", "electronic energy, and free energy at 200, 300 and 400 °C with each gas at 1 bar, in eV": {"rev-vdW-DF2": [-3.36, -7.7, -8.5, -9.28], "r²SCAN+rVV10": [-3.4, -7.74, -8.54, -9.33], "optB88-vdW": [-3.38, -7.72, -8.52, -9.3], "RPBE": [-4.24, -8.58, -9.38, -10.17]}, "agreement": "The functionals agree on the sign at 300 °C, where they differ by up to 0.88 eV, or 10% of its mean size."}, "H2O": "none"}, "decomposition_in_the_gas": {"method": "Single points in Gaussian bases in our DFT code, on PBE0-D3(BJ) structures, for the single steps that a search with the learned potential OrbMol-v2 found likeliest. Saddles have transition-state theory's rates, and bonds that break without one a ceiling, from rejoining at every collision. The rates are for 10 Pa of the vapour in 100 Pa of N2, and are forward ones alone, so less is lost where the products rejoin. Surfaces, chains and routes of several steps aren't counted, and can be far faster. Against 5 measured rates of silanes' and aluminium alkyls' eliminations at high pressure, the rates were off by a mean factor of 18.1 in ωB97M-V, 19.8 in PBE0-D3(BJ) and 86.0 in r²SCAN-D4. As free-energy barriers, in ωB97M-V, 8 differences between them of over 0.2 eV (0.68 on average) were 29% off, and 100% had the right sign. So ωB97M-V missed our pass mark (tenfold, with differences under 50% off and 85% right in sign). No transition metal's rate was checked, nor the slowing at low pressure. These rates aren't in the simulation.", "Ru(Me-amd)2(CO)2": {"fastest_at_400_°C": "Ru(Me-amd)2(CO)2 → Ru(Me-amd)2(CO) + CO", "log10 of a ceiling on the calculated channels' forward rate per second at 200, 300 and 400 °C": {"ωB97M-V": [0.5, 3.6, 5.7], "PBE0-D3(BJ)": [-1.7, 1.6, 4.0], "r²SCAN-D4": [-1.7, 2.1, 3.8], "ωB97M(2)": [-1.5, 2.0, 4.4], "CCSD(T)": [-0.5, 2.7, 5.0]}}, "H2O": {"fastest_at_400_°C": "H2O → OH + H", "log10 of a ceiling on the calculated channels' forward rate per second at 200, 300 and 400 °C": {"ωB97M-V": [-45.4, -36.0, -29.4], "PBE0-D3(BJ)": [-44.1, -35.0, -28.5], "r²SCAN-D4": [-44.1, -34.9, -28.5], "ωB97M(2)": [-45.7, -36.3, -29.6], "CCSD(T)": [-45.7, -36.3, -29.6]}}}}, "simulated_growth": {"about": "Simulated every 25 °C. Growth is the metal's atoms a nm² in the last cycle, and counts from 0.15. It's unlimited, as in chemical vapour deposition, if it's over 30 or if a dose of the precursor by itself still deposits over a quarter as much after 200 to 1,900 s of it, on the shared steps, which lack any traps or routes that this cycle's add. That deposit may then still be changing, by tenfold or more. What one reactant deposits otherwise is named at about that share, and etching is a net loss of the metal. Such rates assume an endless supply of gas. Self-limited growth needn't be saturated, since the cycle may clear the residues that stop a reactant by itself. A window is where growth is self-limited, the metal's share of the deposit is within 9 at.% of the film's, the precursor doesn't go on depositing with its residues, and no foreign solid is named. One is named only if it's favoured at the end of every dose (in unlimited growth, of the precursor's), among the elements and the incomplete set of compounds, nearly all binary, that were calculated. The face also has to hold over one atom a nm² of each of its foreign elements, even if only in whole ligands, so a solid may be favoured within a window too. Of several, the one that gains most for each of its atoms is named, though another may be more stable. Wherever growth passed those tests as self-limited, up to five cycles were also run with the precursor's dose 100 times as long, and likewise with that of any co-reactant with Al or Zn. The precursor's part of a deposit is its metal, and that co-reactant's is all the rest. Unless that part was then under 4.5 atoms a nm², or under 7.5 times the usual growth, whole runs followed with the dose 10 and 100 times as long, and one that swings gives its mean. A rise from one length to the next is steep if each usual dose's length adds over 0.15 atoms a nm², and over a quarter of the usual growth. Growth doesn't count as self-limited where that part passes 45 atoms a nm² (80 for the precursor on a metal, with a co-reactant of Si or B, or with one of Al or Zn where the precursor alone deposits under 0.15) with or after a steep rise, even if it then levels off. Where the hundredfold dose gave under 45, but over 13.5 and over 22.5 times the usual growth, a dose 1,000 times as long was run too, which counts only if its own rise is steep. All those runs start from the clean face, which a longer dose can poison sooner, so a rise can be missed. The amounts are given up to 400 °C, and not for the further runs. All four functionals put every checked deposition from a halide, a carbonyl or RuO4 too far uphill, by about half of its enthalpy's mean size, so a lack of growth, or etching, may be false even where they agree.", "doubt": "As the precursor lands, a ligand already lets go of much of its hold on the metal, so its binding includes that, and its first barriers aren't those of the whole molecule. Whether a search finds such a form is partly chance, and can make similar precursors' binding differ by over 2 eV. The precursor's carbon has no sink in the model's main runs, so any that stays shuts the face, and limits the growth by assumption. A lack of deposition by the precursor alone, or a window's upper end, is therefore no sign that it's stable. In the other limit, if its carbon can also become graphite with no barrier, which may be too easy, the precursor alone first goes on depositing at 175 °C in rev-vdW-DF2. Only bare C atoms and chains become graphite, so any other fragments can jam the face, and delay that by over 100 K. Whether rev-vdW-DF2 has a window rests on which adsorbates are assumed to crowd each other.", "rev-vdW-DF2": {"outcomes": {"50 to 200 °C": "no growth of Ru, with solid C favoured", "225 to 250 °C": "self-limited growth, with solid C favoured", "275 to 650 °C": "self-limited growth"}, "°C": [100, 150, 200, 250, 300, 350, 400], "Ru in a cycle": [0, 0, 0.14, 2.1, 4.1, 4.5, 5.1], "Ru from the precursor alone, with no sink for its carbon": [0, 0.017, 0, 0, 0, 0, 0], "Ru from the precursor alone, if its residues can form solids, and its carbon graphite, with no barrier": [0, 0.079, 0.54, 6.2, 36, 13, 52], "C left in broken ligands by its first dose": [12, 14, 12, 13, 13, 12, 12], "at_200_°C_where_the_cycles_give_no_growth": {"left_on_each_nm2": {"O*": 10, "CH*": 8.1, "CHC*": 2.0, "CCO*": 0.32}, "most_limiting_step": "OH* + C* → COH*, in the dose and purge of H2O. Its barrier on the bare face is 1.41 eV. Made ten times faster both ways, it raises the growth a few cycles later from 0.14 to 0.46, the most of 28 tried that pile up no residue. Over the last 20 of 200 more cycles the mean growth is 0.46 with that haste, and 0.14 without."}}, "r²SCAN+rVV10": {"outcomes": {"50 °C": "no growth of Ru", "75 to 225 °C": "no growth of Ru, with solid C favoured", "250 to 275 °C": "self-limited growth, with solid C favoured", "300 to 650 °C": "self-limited growth"}, "°C": [100, 150, 200, 250, 300, 350, 400], "Ru in a cycle": [0, 0, 0.026, 0.61, 3.3, 4.8, 5.1], "Ru from the precursor alone, with no sink for its carbon": [0, 0, 0.011, 0, 0, 0, 0], "Ru from the precursor alone, if its residues can form solids, and its carbon graphite, with no barrier": [0, 0, 0.25, 0.6, 3.6, 13, 56], "C left in broken ligands by its first dose": [12, 12, 15, 12, 13, 13, 12], "at_225_°C_where_the_cycles_give_no_growth": {"left_on_each_nm2": {"O*": 12, "CH*": 8.0, "CHC*": 1.9, "CCO*": 0.76}, "most_limiting_step": "OH* + C* → COH*, in the dose and purge of H2O. Its barrier on the bare face is 1.58 eV. Made ten times faster both ways, it raises the growth a few cycles later from 0.13 to 0.48, the most of 27 tried that pile up no residue. Over the last 20 of 200 more cycles the mean growth is 0.5 with that haste, and 0.13 without."}}, "optB88-vdW": {"outcomes": {"50 to 175 °C": "no growth of Ru, with solid C favoured", "200 to 275 °C": "self-limited growth, with solid C favoured", "300 to 650 °C": "self-limited growth"}, "°C": [100, 150, 200, 250, 300, 350, 400], "Ru in a cycle": [0, 0.0064, 0.15, 2.2, 4.2, 4.6, 5.1], "Ru from the precursor alone, with no sink for its carbon": [0, 0.0065, 0, 0, 0, 0, 0], "Ru from the precursor alone, if its residues can form solids, and its carbon graphite, with no barrier": [0, 0.017, 0.71, 3.5, 60, 620, 3600], "C left in broken ligands by its first dose": [12, 15, 9.5, 13, 12, 12, 12], "at_175_°C_where_the_cycles_give_no_growth": {"left_on_each_nm2": {"O*": 9.9, "CH*": 8.6, "CHC*": 1.4, "CCO*": 1.1}, "most_limiting_step": "OH* → H* + O*, in the dose and purge of H2O. Its barrier on the bare face is 0.94 eV. Made ten times faster both ways, it raises the growth a few cycles later from 0.03 to 0.058, the most of 22 tried that pile up no residue. Over the last 20 of 200 more cycles the mean growth is 0.061 with that haste, and 0.03 without."}}, "RPBE": {"outcomes": {"50 to 75 °C": "no growth of Ru", "100 to 250 °C": "no growth of Ru, with solid C favoured", "275 to 650 °C": "no growth of Ru"}, "°C": [100, 150, 200, 250, 300, 350, 400], "Ru in a cycle": [0, 0, 0, 0, 0, 0, 0], "Ru from the precursor alone, with no sink for its carbon": [0, 0, 0, 0, 0, 0, 0], "Ru from the precursor alone, if its residues can form solids, and its carbon graphite, with no barrier": [0, 0, 0, 0, 0, 0, 0], "C left in broken ligands by its first dose": [3.2, 3.2, 2.6, 2.3, 1.2, 0.72, 0.45], "at_400_°C_where_the_cycles_give_no_growth": {"left_on_each_nm2": {"O*": 12, "N*": 1.3}, "most_limiting_step": "None was found within a few cycles, but making N* + O* → NO* ten times faster both ways helps later. Over the last 20 of 200 more cycles the mean growth is 0.00057 with that haste, and 0.00026 without. No other step was followed so long."}}, "rev-vdW-DF2, if every adsorbate crowds every other": {"50 °C": "no growth of Ru", "75 to 425 °C": "no growth of Ru, with solid C favoured", "450 to 475 °C": "self-limited growth, with solid C favoured", "500 to 575 °C": "no growth of Ru, with solid RuO2 favoured", "600 to 650 °C": "no growth of Ru"}}, "one_simulated_cycle": {"about": "Cycle 3 of rev-vdW-DF2's simulation at 350 °C, on each nm². Only the largest amounts are given.", "doses": [{"dose": "Ru(Me-amd)2(CO)2", "gases_given_off_less_taken_up": {"H2(g)": 31, "HCN(g)": 18, "CO(g)": 12, "Ru(Me-amd)2(CO)2(g)": -4.5, "CO2(g)": 4.2, "H2O(g)": 0.096}, "left_after_its_purge": {"C2*": 4.1, "O*": 2.7, "CHC*": 0.98, "C*": 0.65, "CH*": 0.52}}, {"dose": "H2O", "gases_given_off_less_taken_up": {"H2(g)": 31, "H2O(g)": -30, "CO2(g)": 7.8, "CO(g)": 3.5}, "left_after_its_purge": {"O*": 14}}]}, "simulated_window_up_to_400_°C": {"rev-vdW-DF2": "275 to 400 °C", "r²SCAN+rVV10": "300 to 400 °C", "optB88-vdW": "300 to 400 °C", "RPBE": "none", "agreement": "The functionals disagree on whether there is one.", "rev-vdW-DF2, if every adsorbate crowds every other": "none", "what the precursor's own deposition leaves of each window if its carbon can also become graphite with no barrier": {"rev-vdW-DF2": "none", "r²SCAN+rVV10": "none", "optB88-vdW": "none"}, "caveat": "Within rev-vdW-DF2's window, a long dose of the precursor by itself favours solid C. It might go on decomposing on that solid, which the model can't show, so a real window may end far lower.", "solids_within_a_cycle": "At 350 °C rev-vdW-DF2 favours solid C after Ru(Me-amd)2(CO)2, by 0.99 eV an atom; and RuO2 after H2O, by 0.19 eV an atom. The model keeps such atoms on top, for another dose to remove, so a real film may be less pure, or that solid.", "self-limited growth, without the window's other conditions": {"rev-vdW-DF2": "225 to 400 °C", "r²SCAN+rVV10": "250 to 400 °C", "optB88-vdW": "200 to 400 °C", "RPBE": "none"}}}